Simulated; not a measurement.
{"formula": "NaBiIn4S8", "space_group": "R3m", "property": "refractive index and optical absorption", "method": {"name": "r²SCAN+rVV10 by independent particles, moved to HSE06's gap, without excitons, local fields, phonons or spin–orbit coupling", "program": "dft", "known_error": "In our tests on 54 crystals with direct gaps over 1.2 eV, it missed the refractive index measured below the gap by 3% on average, while Abbe numbers were about a quarter too high, and absorption near the edge was often only half the measured."}, "notes": ["If p, d or f levels of Bi form a band edge, spin–orbit coupling mixes them, which can brighten a weak or forbidden transition, though not one that parity forbids, and can shrink the spread between polarisations.", "The remaining notes are on the crystal's structure and ground state.", "Without spin–orbit coupling, the gap in r²SCAN+rVV10 of a compound of Pb, Bi or Po can be far wider than the real one, as it is in PbTe and Bi₂Te₃."], "caution": "Some of these results are doubtful; see the notes after them.", "structure": {"cell": {"a": 7.79, "c": 19.385}, "sites": [["Na", "3a", 0, 0, 0], ["Bi", "3a", 0, 0, 0.3645], ["In", "3a", 0, 0, 0.7493], ["In", "9b", 0.1593, 0.8407, 0.2062], ["S", "3a", 0, 0, 0.1328], ["S", "3a", 0, 0, 0.6151], ["S", "9b", 0.1608, 0.8392, 0.4642], ["S", "9b", 0.1761, 0.8239, 0.947]], "relaxed_in": "r²SCAN+rVV10", "starting_structure": "a calculated one from the Alexandria database"}, "values": {"refractive_index_at_long_wavelengths": 2.6, "electronic_permittivity": 6.74, "refractive_index_at_589_nm": 2.9, "refractive_index_at_589_nm_by_polarisation": {"across c": 2.86, "along c": 2.99}, "birefringence_at_long_wavelengths": 0.058, "birefringence_at_589_nm": 0.13, "abbe_number": null, "onset_of_direct_absorption_at_1_per_μm_eV": 1.92, "onset_above_band_gap_eV": 1.25, "onset_of_direct_absorption_at_10_per_μm_eV": 2.91, "direct_absorption_at_589_nm_per_μm": 2.0, "efficiency_of_an_ideal_solar_cell_0.5_μm_thick_by_direct_absorption_percent": 6.3}, "ground_state": {"method": "r²SCAN+rVV10", "program": "dft", "energy_above_hull_meV_per_atom": 51, "magnetic_order": "none"}, "notes_on_the_results": {"notes": ["Every transition is moved up by 0.46 eV, which makes the least direct gap 1.50 eV, as in HSE06. The band gap in HSE06 is 0.67 eV, and without phonons nothing is absorbed between the two.", "The transition across r²SCAN+rVV10's least direct gap, at Γ, is forbidden or nearly so: its Kane energy 2|p|²/m is under 0.01 eV. The first transition at that point whose mean Kane energy is 1 eV or more lies 0.63 eV higher.", "Direct absorption that is under 1 per μm, but can still matter in a thick piece, begins at the least direct gap of 1.50 eV.", "Some polarisation reaches 1 per μm at 1.85 eV, and at 2.00 eV all of them do, a spread of 0.15 eV. By axis, it is first reached at 1.85 eV across c and 2.00 eV along c.", "Up to 9 eV, the mean ε₂, smoothed by 0.1 eV, has peaks of 11 at 5.4 eV and 9.5 at 6.3 eV.", "Light of 589 nm lies above the direct gap, so the index there is the real part of a complex one, which we haven't tested and which can change fast with the wavelength. The mean index rises by 0.1146 from 656 to 486 nm, for an Abbe number of 16.6, which doesn't count, since the crystal absorbs at or near those wavelengths.", "Sunlight (AM1.5G) offers 61.1 mA/cm² above the band gap of 0.67 eV, of which a film 500 nm thick on a mirror, with no reflection at its front, absorbs 18.7 by direct transitions. With only the radiative loss of a perfect absorber with that gap, a film's efficiency would be 6.3%. With so indirect a gap a real film also absorbs with a phonon's help, as silicon does, and could be far more efficient.", "The onsets share the error of HSE06's gap. In our tests on 27 semiconductors to which it gave under 1 eV, HSE06 missed the measured gap by 0.2 eV on average."]}, "run_times": {"this_property": ["HSE06 single point with band energies (14 atoms, 4×4×4 k-mesh, bands at 1 k-point): 38 s on 16 vCPUs (AMD EPYC).", "r²SCAN+rVV10 single point with independent-particle optics (14 atoms, 98 k-points, 125 bands, k·p interpolation between the k-points): 86 s on 4 vCPUs (Intel Xeon).", "r²SCAN+rVV10 single point with independent-particle optics (14 atoms, 98 k-points, 1 k-point for the optics, 21 empty bands): 61 s on 4 vCPUs (Intel Xeon).", "Together these used 20 vCPU-minutes."]}}